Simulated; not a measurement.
{"step": "CH3C(CH)N* → CH3CN* + CH*", "face": "NiSi(010)", "about": "Part of a network of reactions for the thermal atomic layer deposition of NiSi on itself. The slab was cut from the crystal at rev-vdW-DF2's lattice (a = 5.156, b = 3.364, c = 5.600 Å), and is 6.7 Å thick, with its lowest 40% of atoms held and Ni and Si outermost. In rev-vdW-DF2 its surface energy is 16% above that of the lowest face that was tried, (111), at chemical potentials midway between those of the film's equilibria with its two neighbouring solids. In rev-vdW-DF2's tests of this slab with Cl, CO and an adatom, a finer k-mesh than the energies' moved an energy of adsorption by up to 0.01 eV (0.9%), a wider cell (where the site was the same) by 0.05 eV (3.9%), and more held layers by 0.03 eV (2.3%), where the percentages are of those energies' mean size. Large adsorbates in the wide cell also shift the top atoms sideways, by up to 0.5 Å, which those tests don't cover. ", "method": "Plane-wave PAW DFT in our DFT code. rev-vdW-DF2 made the structures and vibrations, from starts that learned potentials proposed, and r²SCAN+rVV10, optB88-vdW and RPBE are single points on those structures. optB88-vdW is close kin to rev-vdW-DF2, so their agreement shows little, and RPBE has no dispersion, so it binds large fragments too weakly. A star marks what is adsorbed. Each fragment is alone in its cell on a clean face, where a film that grows is crowded and rough. Energies are electronic, with no zero-point energy unless they say so. The slab is Ni40Si40, with its lowest 32 atoms held, in a cell of 1.16 nm² by 25 Å, with a dipole correction. Its k-mesh is 2×2 shifted for structures and 3×3 shifted for energies, which are extrapolated from a Gaussian smearing of 0.2 eV. Each energy had a search for lower electronic states. rev-vdW-DF2's also tested for a magnet, and the other methods have spin only where it found one. Wavenumbers are with the slab held still, so by the reduced mass the stretch of a bond to one of its atoms is too low, by up to about half where that atom is much the lighter. Reactants and products are each at their lowest found, and apart, from runs that aren't among those timed here. Atoms count as bonded within 1.22 times the sum of their covalent radii plus 0.1 Å, and hollows of different stacking aren't told apart.", "search": "The learned potential PET-MAD began 18 scans and 40 guesses with the bonds half made, and refined the lowest, which it also tried at 24 other places. Another learned potential climbed from 32 copies of the lowest tops. DFT tried 2 of the lowest paths, and a lower one may exist. Moves between sites and conformers are taken to be faster than the step. One calculator jumped between all these structures, which is the likely cause of any warning on its trajectory's energy.", "known_errors": ["Against 15 barriers of small molecules on Ru, Rh, Ir and NiAl, derived from measurements (three are those of functionals that match molecular beams, one of them RPBE), the mean absolute error was 0.41 eV (46% of the mean size) in rev-vdW-DF2, 0.50 (55%) in r²SCAN+rVV10, 0.35 (39%) in optB88-vdW and 0.16 (18%) in RPBE. On average rev-vdW-DF2 put the 7 from the gas 0.56 eV (77%) too low, the 5 splittings on the surface 0.29 eV (31%) too low and the 3 recombinations 0.28 eV (22%) too high. In rev-vdW-DF2, 29 differences between them of over 0.2 eV (0.87 on average) were 58% off, and 86% had the right sign. So rev-vdW-DF2 missed our pass mark (0.2 eV and 25%, with differences under 50% off and 85% right in sign). RPBE met it. Trends between faces are barely tested. No measured case had a halogen, a precursor or a large ligand, or was on Mo or a silicide.", "A random 162 steps were searched again on PET-MAD alone, about three times as hard and from another seed. In rev-vdW-DF2 its top was over 0.1 eV lower (about 14% of a typical barrier) in 24, and that much higher in 11. Only 10 of the lower ones were converged saddles that lead to the products, and those were at most 0.5 eV lower.", "As a test of the program alone, VASP made r²SCAN+rVV10 single points on the same structures for 1099 steps of smaller fragments without spin. Its barriers differed from our DFT code's by a mean 0.004 eV (0.6% of their mean size), and by at most 0.03."], "outcome": "The top is a saddle that was converged on DFT's forces, with a negative curvature along its mode. DFT relaxations from its two sides gave the structures before and after it. Those could stop at 0.05 eV/Å, so either may be a shelf and no true minimum.", "top_above_the_reactants_eV": {"rev-vdW-DF2": 1.28, "r²SCAN+rVV10": 1.32, "optB88-vdW": 1.3, "RPBE": 1.28, "range": "0.04 eV, 3% of their mean size (0.04 eV without RPBE)"}, "reaction_energy_eV": {"rev-vdW-DF2": 0.09, "r²SCAN+rVV10": -0.02, "optB88-vdW": 0.05, "RPBE": -0.05, "range": "0.14 eV, of values near zero (0.11 eV without RPBE)", "signs": "differ, but only by RPBE's"}, "rates": {"about": "By transition-state theory, at kT/h over the highest in free energy of the top and the two sides, with no tunnelling, diffusion or count of equivalent paths. Where two fragments meet, a constant is per site, and is to be multiplied by both coverages. The adsorbate's atoms vibrate harmonically on a rigid slab, with imaginary modes and those under 50 cm⁻¹ raised to that, which understates the entropy of what is loosely bound.", "°C": [200, 300, 400], "forward": {"rev-vdW-DF2_zero_point_change_to_the_top_eV": -0.08, "rev-vdW-DF2_prefactor_over_the_top_at_300_°C_per_s": "6.7e+12", "log10_rate_constant_per_s": {"rev-vdW-DF2": [0.0, 2.3, 3.9], "r²SCAN+rVV10": [-0.5, 1.9, 3.6], "optB88-vdW": [-0.2, 2.1, 3.8], "RPBE": [0.0, 2.3, 3.9], "range": [0.5, 0.4, 0.3], "range_without_RPBE": [0.5, 0.4, 0.3]}}, "backward": {"rev-vdW-DF2_zero_point_change_to_the_top_eV": 0.0, "rev-vdW-DF2_prefactor_over_the_top_at_300_°C_per_s": "1.2e+12", "log10_rate_constant_per_s": {"rev-vdW-DF2": [-0.6, 1.6, 3.1], "r²SCAN+rVV10": [-2.3, 0.2, 2.0], "optB88-vdW": [-1.3, 1.0, 2.7], "RPBE": [-2.1, 0.3, 2.1], "range": [1.7, 1.4, 1.1], "range_without_RPBE": [1.7, 1.4, 1.1]}}}, "in_rev-vdW-DF2": {"apart": {"CH3C(CH)N*": "C to 1 Ni and 1 Si; N to 2 Si", "CH3CN*": "C to 1 Si; N to 1 Si", "CH*": "C to 1 Ni and 2 Si"}, "along_the_path": {"before": {"eV_against_the_top_on_the_structures_mesh": -0.86, "parting_C1–C3_Å": 1.43, "bonded": "C to 1 Ni and 1 Si; C to 1 Ni; N to 1 Ni and 1 Si"}, "top": {"eV_against_the_top_on_the_structures_mesh": 0.0, "parting_C1–C3_Å": 2.1, "bonded": "C to 1 Ni and 2 Si; C to 2 Ni; N to 1 Ni and 1 Si"}, "after": {"eV_against_the_top_on_the_structures_mesh": -0.06, "parting_C1–C3_Å": 2.5, "bonded": "C to 1 Ni and 2 Si; C to 2 Ni; N to 1 Ni and 1 Si"}}, "at_the_top": {"bonds_to_the_slab_Å": {"C1–Si(s)": [1.91, 1.92], "C1–Ni(s)": [2.14], "C3–Ni(s)": [1.97, 2.26], "N8–Si(s)": [1.75], "N8–Ni(s)": [2.09]}, "own_bonds_Å": {"C1–H2": 1.1, "C3–C4": 1.51, "C4–H5": 1.1, "C4–H6": 1.1, "C4–H7": 1.1, "C3–N8": 1.32}, "bader_charge_e": -2.34, "bader_charges_e": {"C1": -1.41, "H2": 0.06, "C3": 0.42, "C4": 0.03, "H5": 0.03, "H6": 0.02, "H7": 0.04, "N8": -1.52}, "work_function_eV": {"clean": 5.01, "with_it": 4.53}, "d_band_centre_of_the_bonded_atoms_when_clean_eV": -1.77, "largest_move_of_a_slab_atom_Å": 0.24, "wavenumbers_cm-1": "226i 164 199 207 254 312 344 406 545 576 623 848 924 939 990 1040 1329 1346 1416 1422 2938 2997 3006 3036", "structure_Å": "C1 0.00 0.00 1.03; H2 -0.13 -0.18 2.10; C3 1.45 1.43 1.54; C4 1.94 0.98 2.91; H5 1.17 1.19 3.66; H6 2.19 -0.09 2.92; H7 2.83 1.56 3.17; N8 1.10 2.69 1.39; Si(s) 0.43 -1.59 0.03; Si(s) -1.38 0.85 0.01; Ni(s) 1.92 0.17 0.11; Ni(s) 2.69 2.57 0.04; Si(s) 0.50 3.54 -0.01"}}, "run_times": ["a search for a fragment's poses with the learned potential PET-MAD (88 atoms): 565 s on 16 vCPUs (Intel Xeon).", "a search for a step's saddles with the learned potential PET-MAD (88 atoms): 933 s on 16 vCPUs (Intel Xeon).", "rev-vdW-DF2 search for a saddle and its ends in our DFT code, with the learned potential PET-MAD choosing the steps (88 atoms): 499 s on 16 vCPUs (Intel Xeon).", "rev-vdW-DF2 relaxation of a slab in our DFT code (80 atoms): 40 s on 16 vCPUs (Intel Xeon).", "rev-vdW-DF2 single point on a slab in our DFT code, with a search for lower electronic states, 3 runs (80 to 88 atoms): 38 to 545 s each on 16 vCPUs (AMD EPYC, Intel Xeon).", "r²SCAN+rVV10 single point on a slab in our DFT code, with a search for lower electronic states, 2 runs (80 to 88 atoms): 197 to 477 s each on 16 vCPUs (AMD EPYC, Intel Xeon).", "optB88-vdW single point on a slab in our DFT code, with a search for lower electronic states, 2 runs (80 to 88 atoms): 35 to 110 s each on 16 vCPUs (AMD EPYC, Intel Xeon).", "RPBE single point on a slab in our DFT code, with a search for lower electronic states, 2 runs (80 to 88 atoms): 28 to 34 s each on 16 vCPUs (AMD EPYC).", "searches for saddles and their ends with a learned potential, and not DFT (88 atoms): 31 s on one shared H100.", "rev-vdW-DF2 force constants of an adsorbate by finite differences in our DFT code, 2 runs (88 atoms): 489 to 584 s each on 16 vCPUs (AMD EPYC, Intel Xeon)."]}